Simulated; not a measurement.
{"formula": "SrPd2Zn4", "space_group": "P4_2/mnm", "property": "plasma frequency and Fermi velocity", "method": {"name": "r²SCAN", "program": "The DFT code and BoltzTraP2 26.3.1", "known_error": "In our tests on 28 metals, its plasma frequencies missed the measured ones by 13% in the median and were mostly too high, most of all in the magnets Fe and FeSn, at 1.7 and 2.6 times the measured."}, "notes": ["BoltzTraP2 interpolated the bands from 1395 irreducible k-points. The sums over the Fermi surface are at 300 K, without spin–orbit coupling. The plasma frequency is Drude's, unscreened. All electrons are taken to have one mean free path λ, which isn't calculated. Correlations that make electrons heavier are left out."], "values": {"plasma_frequency_eV": 5.76, "rms_fermi_velocity_1e5_m_per_s": 8.63, "resistivity_times_mean_free_path_1e-16_ohm_m2": 13.4, "lowest_plasma_frequency_eV": 5.08, "highest_plasma_frequency_eV": 6.92, "resistivity_times_mean_free_path_along_best_axis_1e-16_ohm_m2": 9.36, "resistivity_times_mean_free_path_along_worst_axis_1e-16_ohm_m2": 17.2}, "structure": {"cell": {"a": 7.713, "c": 4.142}, "sites": [["Sr", "2a", 0, 0, 0], ["Pd", "4f", 0.2751, 0.2751, 0], ["Zn", "8i", 0.1454, 0.591, 0]], "relaxed_in": "r²SCAN", "starting_structure": "a calculated one from the Alexandria database"}, "ground_state": {"method": "r²SCAN", "program": "dft", "energy_above_hull_meV_per_atom": 6, "magnetic_order": "none"}, "notes_on_the_results": {"notes": ["The plasma frequency is 5.08 eV in the ab plane and 6.92 along c, with a root mean square of 5.76. On their own k-mesh, these sums have 0.30 states per eV and atom at the Fermi level.", "The resistivity times λ is 17.2 × 10⁻¹⁶ Ω m² in the ab plane and 9.36 along c, with a harmonic mean of 13.4."]}, "run_times": {"this_property": ["r²SCAN single point with band energies (14 atoms, 180 k-points, bands at 42 k-points): 27 s on 4 vCPUs (AMD EPYC).", "r²SCAN single point with band energies, 9 runs (14 atoms, 180 k-points): from 7 s (bands at 96 k-points) to 47 s (bands at 697 k-points) on 16 vCPUs, summing to 3.7 min.", "BoltzTraP2, band interpolation and Boltzmann transport, 5 runs (14 atoms, 7 bands): from 10 s (224 irreducible k-points) to 21 s (1,395 irreducible k-points) on 4 vCPUs (AMD EPYC), summing to 66 s.", "Together these used 65 vCPU-minutes."]}}